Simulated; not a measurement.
{"formula": "Cu2SbSe3", "space_group": "C2/m", "property": "electric field gradients and quadrupole couplings", "method": {"name": "r²SCAN+rVV10", "program": "dft", "known_error": "In our tests on 74 crystals, 83 quadrupole couplings of various elements lay typically 10% from the measured ones, and within 25% four times in five, though small ones can be far off."}, "notes": ["The gradients are for atoms at rest. Vzz is the tensor's principal value of largest size. A coupling is the size of eQVzz/h, for the isotope's tabulated quadrupole moment Q (Stone, IAEA, INDC(NDS)-0833, 2021). A site's number counts its element's sites in the structure's order.", "Spin–orbit coupling is left out, which can move the gradients at and beside Sb. In our tests it moved some heavy elements' by next to nothing, and Bi's in Bi₂Se₃ by over half."], "caution": "Some of these results are doubtful; see the notes after them.", "values": {"sites": {"Cu1": {"Vzz_1e21_V_per_m2": 2.8, "asymmetry": 0.04, "Vzz_axis": "towards a neighbouring Se", "isotope": "63Cu", "quadrupole_coupling_size_MHz": 14.9, "highest_NQR_line_MHz": 7.46}, "Cu2": {"Vzz_1e21_V_per_m2": 1.15, "asymmetry": 0.55, "Vzz_axis": "along c", "isotope": "63Cu", "quadrupole_coupling_size_MHz": 6.14, "highest_NQR_line_MHz": 3.22}, "Sb": {"Vzz_1e21_V_per_m2": -4.47, "asymmetry": 0.42, "isotope": "121Sb", "quadrupole_coupling_size_MHz": 58.7, "highest_NQR_line_MHz": 17.0}, "Se1": {"Vzz_1e21_V_per_m2": -15.2, "asymmetry": 0.73}, "Se2": {"Vzz_1e21_V_per_m2": 3.77, "asymmetry": 0.14}, "Se3": {"Vzz_1e21_V_per_m2": 14.2, "asymmetry": 0.09}}}, "structure": {"cell": {"a": 21.243, "b": 3.931, "c": 6.81, "beta": 104.59}, "sites": [["Cu", "4i", 0.0445, 0, 0.1566], ["Cu", "4i", 0.2828, 0, 0.598], ["Sb", "4i", 0.3569, 0, 1.0144], ["Se", "4i", 0.0611, 0, 0.7845], ["Se", "4i", 0.246, 0, 0.232], ["Se", "4i", 0.4033, 0, 0.6811]], "relaxed_in": "r²SCAN+rVV10", "starting_structure": "a calculated one from the Alexandria database"}, "ground_state": {"method": "r²SCAN+rVV10", "program": "dft", "energy_above_hull_meV_per_atom": 91, "magnetic_order": "none"}, "notes_on_the_results": {"notes": ["At Cu2, a coarser mesh of k-points changes the gradient by 6%.", "By Löwdin's projections, Cu1's d orbitals hold 9.73 electrons, and dxy + dx²−y² − (dxz + dyz)/2 − dz² is +0.03, with z along the axis of Vzz; Cu2's d orbitals hold 9.73 electrons, and dxy + dx²−y² − (dxz + dyz)/2 − dz² is +0.04, with z along the axis of Vzz. These counts move charge from anions to cations, so they compare only between sites with like neighbours, and to about 0.03 electron. A positive imbalance makes Vzz more positive, but uneven p orbitals, which aren't counted, often outweigh it.", "At Sb, Se1, Se2 and Se3, a coarser mesh of k-points may change the gradient by up to a quarter, or by 0.04 × 10²¹ V/m² where it is small."]}, "run_times": {"this_property": ["r²SCAN+rVV10 single point with electric field gradients, 2 runs (12 atoms): 18 s (405 k-points) and 38 s (768 k-points) on 16 vCPUs (AMD EPYC).", "r²SCAN+rVV10 single point (12 atoms, 405 k-points): 48 s on 16 vCPUs (Intel Xeon).", "Together these used 28 vCPU-minutes."]}}